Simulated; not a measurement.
{"formula": "Ag2PdGeSe4", "space_group": "I-4", "property": "plasma frequency and Fermi velocity", "method": {"name": "r²SCAN+rVV10", "program": "The DFT code and BoltzTraP2 26.3.1", "known_error": "In our tests on 28 metals, its plasma frequencies missed the measured ones by 13% in the median and were mostly too high, most of all in the magnets Fe and FeSn, at 1.7 and 2.6 times the measured."}, "notes": ["BoltzTraP2 interpolated the bands from 150 irreducible k-points. The sums over the Fermi surface are at 300 K, without spin–orbit coupling. The plasma frequency is Drude's, unscreened. All electrons are taken to have one mean free path λ, which isn't calculated. Correlations that make electrons heavier are left out."], "structure": {"cell": {"a": 5.764, "c": 11.741}, "sites": [["Ag", "2a", 0, 0, 0], ["Ag", "2c", 0, 0.5, 0.25], ["Pd", "2b", 0, 0, 0.5], ["Ge", "2d", 0, 0.5, 0.75], ["Se", "8g", 0.2248, 0.2546, 0.6276]], "relaxed_in": "r²SCAN+rVV10", "starting_structure": "a calculated one from the Alexandria database"}, "values": {"plasma_frequency_eV": 2.62, "rms_fermi_velocity_1e5_m_per_s": 2.99, "resistivity_times_mean_free_path_1e-16_ohm_m2": 23.8, "lowest_plasma_frequency_eV": 2.61, "highest_plasma_frequency_eV": 2.63, "resistivity_times_mean_free_path_along_best_axis_1e-16_ohm_m2": 22.9, "resistivity_times_mean_free_path_along_worst_axis_1e-16_ohm_m2": 25.9}, "ground_state": {"method": "r²SCAN+rVV10", "program": "dft", "energy_above_hull_meV_per_atom": 143, "magnetic_order": "none"}, "notes_on_the_results": {"notes": ["The plasma frequency is 2.61 eV in the ab plane and 2.63 along c, with a root mean square of 2.62. On their own k-mesh, these sums have 0.71 states per eV and atom at the Fermi level.", "The resistivity times λ is 22.9 × 10⁻¹⁶ Ω m² in the ab plane and 25.9 along c, with a harmonic mean of 23.8."]}, "run_times": {"this_property": ["r²SCAN+rVV10 single point with band energies, 3 runs (8 atoms, 245 k-points): from 11 s (bands at 67 k-points) to 27 s (bands at 320 k-points) on 16 vCPUs (AMD EPYC), summing to 54 s.", "BoltzTraP2, band interpolation and Boltzmann transport, 2 runs (8 atoms, 3 bands): 3 s (67 irreducible k-points) and 3 s (150 irreducible k-points) on 4 vCPUs (AMD EPYC).", "Together these used 15 vCPU-minutes."]}}